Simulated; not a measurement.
{"defect": "a dangling bond on Si, backed by three Si (a centre of the Pb family)", "passivant": "N in place of the Si", "place": "0.9 Å into the Si from interface 1, Si(001) under Si₄O₅N₂", "stack": "Si₄O₅N₂ on Si(001)", "series": ["one dangling bond's passivants (at H119, a dangling bond on Si, backed by three Si (a centre of the Pb family)) in a stack of Si₄O₅N₂ on Si(001), by the passivant", "N in place of the Si on the dangling bonds in a stack of Si₄O₅N₂ on Si(001)"], "model": "The clean cell has 236 atoms and is 11.5 × 11.5 Å in the plane. It repeats 18 Å of Si and 11 Å of amorphous Si₄O₅N₂, with no vacuum. In the plane the Si has r²SCAN's lattice constant (a = 5.444 Å). The film is one small, fully bonded network of about 2.4 g/cm³, which stands in for the glass. The channel's atoms with one, two and three bonds to O or N number 4, 4 and 1 at interface 1, and 4, 5 and 3 at interface 2. The cell is one of 48 networks that were annealed by switching bonds under a model of springs, with six H atoms on chosen sorts of site. The learned potential PET-MAD relaxed the lowest, and r²SCAN chose among eight for a low energy, a clean gap, a small field in the channel and a usual density. The cell was aged until 47 anneals and pushes with PET-MAD proposed nothing that r²SCAN put 0.01 eV lower. r²SCAN then relaxed its atoms and its period. A real interface has many local structures, and this is only one.", "method": "Plane-wave PAW DFT in our DFT code, with waves that fade out about a cutoff of 510 eV and end at 561, the one k-point (¼, ¼, ¼) and 0.01 eV of Gaussian smearing. The meta-GGA r²SCAN and the screened hybrid HSE06 each relaxed all the atoms, at a fixed lattice. The learned potential PET-MAD, which knows no charge, relaxed 10 starts of the bare defect and 16 with the passivant, and proposed their forms. Rough neutral single points, and then the relaxed states' orbitals, suggested which charges could be stable with the Fermi level between about -1.6 and 2.7 eV on HSE06's scale below. No charge past ±4 was tried, nor past ±2 in a cell that differs from the clean one only by an O atom or an added H. r²SCAN relaxed the likeliest forms, and any that were built by rule, with the charge +1, 0 or −1 when bare and +2, +1, 0, −1 or −2 with the passivant. HSE06 relaxed the lowest of them, and further starts. Each charge's lowest state was then solved again with a free spin and a search for lower electronic states. A charge counts only if it stays at the defect, and its periodic images are removed by this study's own solution of Komsa and Pasquarello's model for layered dielectrics. The single points are only of the charges that HSE06 holds. So small a cell can't show a shallow level. A layer's band edges are calculated apart, in the same functional on a k-mesh, and lined up by the potential at its inner atoms. They are the bulk material's, and lack a thin layer's confinement, though a monolayer's are those of the lone sheet. A crystal's have r²SCAN's shift from spin–orbit coupling, which nothing else has, and a glass's lie in the tails of its bands. No energy has vibrations or temperature.", "known_errors": "Against 10 measured activation energies of H₂'s reaction with dangling bonds and of the H's loss, with zero-point terms, HSE06 was 0.35 eV off on average (16% of their size). That missed our marks, but beat predicting no change between like cases. The others' mean misses were: HISS 0.36 eV (17%), r²SCAN 0.39 eV (18%). At the Si and Ge of a channel, its barriers counted from H₂ in the gas were on average 0.33 eV too low (21%), and its energies to free an H atom 0.48 eV too high (18%). Some of the measured barriers count from H₂ dissolved in the oxide, which could move that first error by 0.1 eV (6%) either way. Those are all in Si, SiGe, SiC or SiO₂, and no other material's, passivant's or step's energy was checked. r²SCAN's anharmonic X–H stretches were on average 2.6% from 12 measured ones, some of them on free surfaces. That failed our check, as it did no better between like cases than predicting no change. Against 10 measured levels of dangling bonds at Si and SiC under SiO₂, HSE06 was 0.58 eV off on average (28% of the gap). That failed our check, as it did no better between like cases than predicting no change. On Si its +1/0 levels were on average 0.31 eV too low (28%), and its 0/−1 levels 0.13 eV too high (12%). On SiC those of a C adatom over a second-layer C, which may not be the measured centre, were 2.01 eV too high (62%). Against 46 measured levels of main-group defects in bulk crystals, placed in the middle of such stacks' channels, HSE06 gave a value for 43, and was 0.13 eV off on average (7% of the gap). That missed our marks, but beat predicting no change between like cases. Against 24 measured levels of transition metals placed likewise, HSE06 was 0.18 eV off on average (13% of the gap). That passed our check. Against 9 measured levels in insulators, which are less surely assigned, HSE06 gave a value for 7, and was 0.54 eV off on average (8% of the insulator's calculated gap), mostly too low. That missed our marks, but beat predicting no change between like cases. Against 36 measured valence offsets at insulators, HSE06 was 0.73 eV off on average (36% of their size), mostly too low. That missed our marks, but beat predicting no change between like cases. HSE06's isotropic hyperfine couplings were a median of 22% from 9 measured ones. That missed our marks, but beat predicting no change between like cases. A 4×4 k-mesh moved r²SCAN's formation energies of seven defects by up to 0.03 eV (about 1%) in a stack on Si that is 12 Å wide, and a Si vacancy's by 0.18 eV (about 5%) in one of 11 Å. The search for forms had one round unless the method says two, and it can miss a lower one, above all in a glass. After one round, a harder search put some charge over 0.1 eV lower in r²SCAN in 18 of 70 random defects, by 0.55 eV on average (19% of those formation energies) and up to 1.3. After two, a third round did so in 8 of 50 others, by 0.47 eV on average (23% of those formation energies) and up to 1.0. A state with fewer than two unpaired electrons had our DFT code's light search for lower electronic states, and its standard one lowered none of 180 such states. In 139 defects, VASP's r²SCAN levels on the same structures differed by 0.02 eV on average (0.8% of the first layer's HSE06 gap). In 73 cases drawn at random, a wider search from another seed found a passivated form over 0.1 eV lower in r²SCAN for 21, by up to 3.44 eV (74% of its binding energy). In 69 cases, VASP's r²SCAN binding energy on the same structures differed by 0.03 eV on average (0.5%).", "notes": ["Bare: At a level outside the gap of Si, one of the two charges would in time give its carrier to those bands. It stays at the defect here, since this thin cell's gap is wider or its own atoms hold it.", "With the passivant: None of the other charges that were tried gave HSE06 a deep level in that range. This cell can't show a shallow level."], "conventions": "Edges, levels and orbitals count from each functional's own valence edge of Si, where that layer comes nearest to the bare defect. A built-in field makes that edge vary with depth, which moves any energy that changes the charge. A binding energy is what it takes to remove the passivant, and a reaction energy is negative where passivation gives energy off. A solid element has its r²SCAN structure, a dense k-mesh, and no spin unless it's Cr, Mn, Fe, Co or Ni. An energy at an edge or at mid-gap has the Fermi level there in Si, and each defect in its lowest held charge. Atoms keep their numbers in the clean stack, added ones follow those, and z runs across the layers. Each near atom is at its periodic image nearest the defect, so a bond may cross the cell's edge. An IAO charge is an atom's charge in our DFT code's intrinsic atomic orbitals.", "band_edges_eV": {"HSE06": {"Si": {"valence": 0.0, "conduction": 1.13}, "amorphous Si₄O₅N₂": {"valence": -2.5, "conduction": 3.51}}, "HISS": {"Si": {"valence": 0.0, "conduction": 1.41}, "amorphous Si₄O₅N₂": {"valence": -2.82, "conduction": 4.04}}, "TASK": {"Si": {"valence": 0.0, "conduction": 1.0}, "amorphous Si₄O₅N₂": {"valence": -2.38, "conduction": 4.25}}, "r²SCAN": {"Si": {"valence": 0.0, "conduction": 0.76}, "amorphous Si₄O₅N₂": {"valence": -2.1, "conduction": 2.94}}, "G₀W₀ from HSE06, in the bulk crystal, on HSE06's scale, with no like correction to the defect's levels": {"known_error": "G₀W₀'s edges aren't shown to be better than the hybrids'. It has no vertex terms or vibrations, its gap of Si is 1.41 eV, or 26% over the 1.12 measured at room temperature, and a start from r²SCAN made seven crystals' gaps 6 to 15% narrower.", "Si": {"valence": -0.55, "conduction": 0.86}}}, "reaction_energy_at_mid-gap_eV": {"exchanging atoms with N₂ molecules and Si": {"HSE06": -1.24, "HISS": -1.16, "r²SCAN": -1.34}}, "effect on the gap of Si": {"bare, it has a deep level in the gap; with the passivant, it is neutral across the gap": ["HSE06"], "bare, it is neutral across the gap; with the passivant, it is neutral across the gap": ["HISS", "r²SCAN"]}, "lowest_held_charges_as_the_Fermi_level_rises_through_that_gap": {"bare": {"HSE06": ["0", "−1"], "HISS": ["0"], "TASK": ["0", "−1"], "r²SCAN": ["0"]}, "passivated": {"HSE06": ["0"], "HISS": ["0"], "r²SCAN": ["0"]}}, "charge_transition_levels_eV": {"bare": {"+1/0": {"HSE06": -0.16, "HISS": -0.07, "TASK": -0.35}, "0/−1": {"HSE06": 1.08, "HISS": 1.42, "TASK": 0.94, "r²SCAN": 0.83}}, "passivated": "No deep level was found."}, "agreement_of_the_functionals": {"all_give_the_reaction_with_the_elements_one_sign": true, "all_give_one_effect_on_the_gap": false}, "bare_at_mid-gap_in_HSE06": [{"charge": "0", "net_spin_moment_mu_B": 1, "atoms": [{"atom": "Si112", "bonds_angstrom": {"Si103": 2.292, "Si104": 2.311, "Si118": 2.33}, "bond_angles_degrees": [116.6, 119.2, 124.2], "iao_charge": -0.13, "iao_charge_in_the_clean_stack": -0.01}], "largest_move_of_a_host_atom_angstrom": {"within 5 Å": 0.31, "beyond": 0.02}, "hirshfeld_spins": {"Si112": 0.58}, "hyperfine_couplings_MHz": [{"atom": "Si112", "isotope": "Si-29", "isotropic": -100.7, "principal_values": [-250.7, -26.3, -25.3]}, {"atom": "Si94", "isotope": "Si-29", "isotropic": -36.2, "principal_values": [-42.1, -33.6, -32.9]}, {"atom": "Si118", "isotope": "Si-29", "isotropic": 35.6, "principal_values": [32.3, 34.5, 40.0]}, {"atom": "Si93", "isotope": "Si-29", "isotropic": -33.9, "principal_values": [-39.4, -31.3, -30.8]}], "localised_orbitals": [{"eV": -0.19, "spin": "up", "filling": 1.0, "share_on_the_near_atoms": 0.6, "largest_shares": {"Si112": 0.35}}, {"eV": 1.33, "spin": "down", "filling": 0.0, "share_on_the_near_atoms": 0.54, "largest_shares": {"Si112": 0.3}}], "included_correction_for_periodic_images_eV": 0.0}], "passivated_in_HSE06": [{"charge": "0", "net_spin_moment_mu_B": 0, "atoms": [{"atom": "N237", "bonds_angstrom": {"Si118": 1.835, "Si103": 1.847, "Si104": 1.866}, "bond_angles_degrees": [113.6, 121.8, 124.7], "iao_charge": -0.98}], "new_bonds_angstrom": {"Si103–N237": 1.85, "Si104–N237": 1.87, "Si118–N237": 1.83}, "largest_move_of_a_host_atom_angstrom": {"within 5 Å": 0.54, "beyond": 0.18}, "included_correction_for_periodic_images_eV": 0.0, "near_atoms_angstrom": {"N237": [0.0, 0.0, 0.0], "Si118": [0.05, 0.08, 1.83], "Si103": [-1.55, -0.09, -1.0], "Si104": [1.56, 0.04, -1.03], "N139": [1.74, 0.03, 2.25], "N129": [-0.63, -1.39, 2.64], "N134": [-0.74, 1.59, 2.52], "Si117": [-3.58, 0.06, 0.34], "Si93": [-1.85, 1.78, -2.57], "Si94": [1.85, -1.9, -2.5], "Si97": [1.8, 1.88, -2.59], "Si113": [3.7, 0.09, 0.16], "O213": [-3.19, 1.26, 1.41], "Si91": [-1.83, -1.92, -2.6], "O224": [-0.4, -3.63, 1.0], "Si160": [2.63, -1.48, 2.34], "Si169": [0.01, -3.04, 2.43]}}], "charges_tried_and_not_held_with_the_passivant": {"HSE06": {"+1": "a hole lay in the stack's own filled states, wholly or in part"}, "r²SCAN": {"+2": "a hole lay in the stack's own filled states, wholly or in part", "+1": "a hole lay in the stack's own filled states, wholly or in part", "−1": "an electron lay in the stack's own empty states, wholly or in part", "−2": "an electron lay in the stack's own empty states, wholly or in part"}}, "run_times": ["r²SCAN relaxation in our DFT code, 7 runs (235 to 236 atoms): 60 to 210 s each on 16 vCPUs (AMD EPYC).", "search of the defect's forms with the learned potential PET-MAD, 2 runs (235 atoms): 259 to 318 s each on 16 vCPUs (AMD EPYC, Intel Xeon).", "r²SCAN single point with a search for lower states in our DFT code, 7 runs (235 to 236 atoms): 84 to 299 s each on 16 vCPUs (AMD EPYC).", "r²SCAN rough single points on the proposed forms in our DFT code, 3 runs (235 atoms): 27 to 135 s each on 16 vCPUs (AMD EPYC, Intel Xeon).", "HSE06 relaxation in our DFT code (236 atoms): 245 s on 16 vCPUs (AMD EPYC).", "HSE06 single point with a search for lower states in our DFT code, 4 runs (235 to 236 atoms): 29 to 34 s each on one H200.", "HSE06 relaxation in our DFT code, 3 runs (235 atoms): 13 to 20 s each on one H200.", "HISS single point with a search for lower states in our DFT code, 3 runs (235 to 236 atoms): 48 to 75 s each on one H200.", "HISS single point with a search for lower states in our DFT code, 2 runs (235 atoms): 53 to 68 s each on one H100.", "TASK single point with a search for lower states in our DFT code, 4 runs (235 to 236 atoms): 90 to 273 s each on 16 vCPUs (AMD EPYC).", "r²SCAN relaxation in our DFT code, 10 runs (235 atoms): 10 to 27 s each on one H100.", "r²SCAN single point with a search for lower states in our DFT code, 2 runs (235 atoms): 16 to 33 s each on one H100.", "HSE06 relaxation in our DFT code, 2 runs (235 atoms): 15 to 25 s each on one H100.", "HSE06 single point with a search for lower states in our DFT code (235 atoms): 30 s on one H100."]}